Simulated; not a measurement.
{"formula": "CsK2AgO2", "space_group": "I4/mmm", "property": "refractive index and optical absorption", "method": {"name": "r²SCAN+rVV10 by independent particles, moved to HSE06's gap, without excitons, local fields, phonons or spin–orbit coupling", "program": "dft", "known_error": "In our tests on 54 crystals with direct gaps over 1.2 eV, it missed the refractive index measured below the gap by 3% on average, while Abbe numbers were about a quarter too high, and absorption near the edge was often only half the measured."}, "notes": ["The onsets share the error of HSE06's gap. In our tests on 80 compounds of Cu or Ag, HSE06 missed the measured gap by 0.35 eV on average, and was usually too narrow.", "Coordinates of k are in the reciprocal axes of the conventional cell.", "The remaining notes are on the crystal's structure and ground state.", "r²SCAN+rVV10 puts Cu's and Ag's filled d levels too high, so such a compound's gap is typically 0.8 to 1.5 eV too narrow, and can close."], "caution": "The crystal's structure or ground state is in some doubt; see the notes after the results.", "structure": {"cell": {"a": 5.315, "c": 9.835}, "sites": [["Cs", "2a", 0, 0, 0], ["K", "4d", 0, 0.5, 0.25], ["Ag", "2b", 0, 0, 0.5], ["O", "4e", 0, 0, 0.2965]], "relaxed_in": "r²SCAN+rVV10", "starting_structure": "a calculated one, made by putting other elements into a structure from the Materials Project or the Crystallography Open Database and relaxing it with the learned potential PET-OMat"}, "values": {"refractive_index_at_long_wavelengths": 1.89, "electronic_permittivity": 3.57, "refractive_index_at_589_nm": 1.97, "refractive_index_at_589_nm_by_polarisation": {"across c": 1.89, "along c": 2.11}, "birefringence_at_long_wavelengths": 0.171, "birefringence_at_589_nm": 0.216, "abbe_number": 14, "onset_of_direct_absorption_at_1_per_μm_eV": 3.27, "onset_above_band_gap_eV": 0.48, "onset_of_direct_absorption_at_10_per_μm_eV": 4.23, "direct_absorption_at_589_nm_per_μm": 0, "efficiency_of_an_ideal_solar_cell_0.5_μm_thick_by_direct_absorption_percent": 2.4}, "ground_state": {"method": "r²SCAN+rVV10", "program": "dft", "energy_above_hull_meV_per_atom": 15, "magnetic_order": "none"}, "notes_on_the_results": {"notes": ["Every transition is moved up by 0.92 eV, which makes the least direct gap 2.95 eV, as in HSE06. The band gap in HSE06 is 2.78 eV, and without phonons nothing is absorbed between the two.", "The transition across r²SCAN+rVV10's least direct gap, at the zone-boundary point k = (0.5, 0, 0.5), is forbidden or nearly so: its Kane energy 2|p|²/m is under 0.01 eV. The first transition at that point whose mean Kane energy is 1 eV or more lies 1.32 eV higher.", "Direct absorption that is under 1 per μm, but can still matter in a thick piece, begins at the least direct gap of 2.95 eV.", "Some polarisation reaches 1 per μm at 3.24 eV, and at 4.02 eV all of them do, a spread of 0.78 eV. By axis, it is first reached at 4.02 eV across c and 3.24 eV along c.", "Up to 10 eV, the mean ε₂, smoothed by 0.1 eV, has peaks of 0.84 at 3.6 eV, 4.1 at 4.6 eV, 7.0 at 6.1 eV and 1.9 at 8.1 eV.", "Sunlight (AM1.5G) offers 3.2 mA/cm² above the band gap of 2.78 eV, of which a film 500 nm thick on a mirror, with no reflection at its front, absorbs 1.1 by direct transitions. With only the radiative loss of a perfect absorber with that gap, a film's efficiency would be 2.4%.", "The remaining notes are on the crystal's structure and ground state.", "The crystal's relaxation began in space group I4mm with 6 atoms in the primitive cell, and ended within 0.03 Å of the higher symmetry of space group I4/mmm.", "The crystal lies 15 meV per atom above another structure of this formula, one built by analogy with a form of CsK₂AuO₂, in space group Pnma."]}, "run_times": {"this_property": ["HSE06 single point with band energies (6 atoms, 75 k-points, bands at 5 k-points): 12 s on 16 vCPUs (AMD EPYC).", "r²SCAN+rVV10 single point with independent-particle optics (6 atoms, 128 k-points, 56 bands, k·p interpolation between the k-points): 13 s on 4 vCPUs (AMD EPYC).", "r²SCAN+rVV10 single point with independent-particle optics (6 atoms, 128 k-points, 1 k-point for the optics, 11 empty bands): 11 s on 4 vCPUs (AMD EPYC).", "Together these used 4.8 vCPU-minutes."]}}